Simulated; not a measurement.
{"formula": "NaIO3", "space_group": "Pnma", "property": "spin–orbit splittings at the band edges", "method": {"name": "r²SCAN with spin–orbit coupling", "program": "dft", "known_error": "In our tests on 11 semiconductors with no atom heavier than tellurium, r²SCAN's split-off energies were typically 5% under the measured ones (in Carrier and Wei, arXiv:cond-mat/0403409), while its gaps are usually too narrow, and its spin splittings have had only one test against measurement (Sakano et al., arXiv:1205.3005)."}, "notes": ["The bands, and so the gap, were made self-consistent with spin–orbit coupling, with no atom moved.", "The crystal has an inversion, which with time reversal keeps every level twofold, so no band's spins are split.", "Coordinates of k are in the reciprocal axes of the conventional cell.", "The remaining notes are on the crystal's structure and ground state.", "The gap in r²SCAN is typically 20 to 30% too narrow, by our tests."], "structure": {"cell": {"a": 6.4, "b": 8.066, "c": 5.726}, "sites": [["Na", "4a", 0, 0, 0], ["I", "4c", 0.0108, 0.25, 0.4887], ["O", "4c", 0.0938, 0.25, 0.7904], ["O", "8d", 0.1654, 0.0823, 0.3643]], "relaxed_in": "r²SCAN", "starting_structure": "a measured one from the Crystallography Open Database"}, "values": {"r²SCAN_gap_without_the_coupling_eV": 4.19, "r²SCAN_gap_with_the_coupling_eV": 4.14, "valence_top_at": "zone-boundary point k = (0, 0.5, 0)", "conduction_bottom_at": "zone-boundary point k = (0, 0.5, 0.5)", "valence_spin_splitting_meV": 0, "valence_spin_splitting_coefficient_α_eV_Å": 0, "conduction_spin_splitting_meV": 0, "conduction_spin_splitting_coefficient_α_eV_Å": 0}, "ground_state": {"method": "r²SCAN", "program": "dft", "energy_above_hull_meV_per_atom": 0, "magnetic_order": "none"}, "notes_on_the_results": {"notes": ["Without the coupling, neither edge is a threefold level that lies clear of the other bands, so no split-off energy is given."]}, "run_times": {"this_property": ["r²SCAN+SOC single point with band energies (20 atoms, 36 k-points, with a search for the band edges over many further k-points): 20 s on 16 vCPUs (AMD EPYC)."]}}